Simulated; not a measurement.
{"fragment": "Ti(cyclo[CCHCHCHCH])Cl3", "formula": "TiC5H4Cl3", "face": "Ti₅Si₃(0001)", "about": "Part of a network of reactions for the thermal atomic layer deposition of Ti5Si3 on itself. The slab was cut from the crystal at rev-vdW-DF2's lattice (a = 7.444, c = 5.105 Å), and is 7.7 Å thick, with its lowest 53% of atoms held and Si and Ti outermost. In rev-vdW-DF2 it had the lowest surface energy of 13 endings of 3 low-index faces that aren't polar, each in its smallest cell, at chemical potentials midway between those of the film's equilibria with its two neighbouring solids. It's a magnet in rev-vdW-DF2, with up to 0.3 μB on an atom, and the learned potentials that proposed its structures take no spin. In rev-vdW-DF2's tests of this slab with Cl, CO and an adatom, a finer k-mesh than the energies' moved an energy of adsorption by up to 0.005 eV (0.2%), and more held layers by 0.08 eV (3.8%), where the percentages are of those energies' mean size. The moments lie in the slab's held underside, and the calculated crystal has none. They vary by a few μB a cell with the method and the k-mesh, at little cost in energy. r²SCAN+rVV10 would make the clean slab a stronger magnet, and 10 meV an atom lower than without spin, but that state isn't used.", "method": "Plane-wave PAW DFT. rev-vdW-DF2 made the structures and vibrations, from starts that learned potentials proposed, and r²SCAN+rVV10, optB88-vdW and RPBE are single points on those structures. optB88-vdW is close kin to rev-vdW-DF2, so their agreement shows little, and RPBE has no dispersion, so it binds large fragments too weakly. A star marks what is adsorbed. Each fragment is alone in its cell on a clean face, where a film that grows is crowded and rough. Energies are electronic, with no zero-point energy unless they say so. The slab is Ti54Si36, with its lowest 48 atoms held, in a cell of 1.44 nm² by 25 Å, with a dipole correction. Its k-mesh is 2×2 shifted for structures and 3×3 shifted for energies, which are extrapolated from a Gaussian smearing of 0.2 eV. Each energy had a search for lower electronic states. rev-vdW-DF2's also tested for a magnet, and the other methods have spin only where it found one. Free molecules and solids were relaxed in rev-vdW-DF2 too, in cells and meshes of their own, and each method has one cutoff for them and the slab. Atoms count as bonded within 1.22 times the sum of their covalent radii plus 0.1 Å, and hollows of different stacking aren't told apart. Wavenumbers are with the slab held still, so by the reduced mass the stretch of a bond to one of its atoms is too low, by up to about half where that atom is much the lighter.", "search": "The learned potential PET-MAD relaxed 112 starts, which were made by docking it at random sites. It then tried 96 changes to the lowest. Another learned potential relaxed 144 more starts. DFT relaxed 4 of the proposed structures.", "known_errors": ["Against 9 binding energies of H, O and small molecules on Ru, Rh and Ir, derived from measurements, the mean absolute error was 0.33 eV (29% of the mean size) in rev-vdW-DF2, 0.49 (43%) in r²SCAN+rVV10, 0.33 (29%) in optB88-vdW and 0.29 (25%) in RPBE. In rev-vdW-DF2, all of them were too strong. RPBE's error is mostly that of NH₃ and two alkanes, which it binds too weakly or not at all. In rev-vdW-DF2, 7 differences between them of over 0.2 eV (0.61 on average) were 25% off, and 100% had the right sign. So rev-vdW-DF2 missed our pass mark (0.2 eV and 25%, with differences under 50% off and 85% right in sign). Trends between faces are barely tested. No measured case had a halogen, a precursor or a large ligand, or was on Mo or a compound.", "In all 26 whole reactions that were checked against tabulated enthalpies (of metal halides, carbonyls and RuO₄), all four methods put the way from the gaseous precursor to the film too far uphill, by a mean 1.6 to 1.9 eV a molecule (47% to 57% of the mean size). Their spread doesn't show this error, and how it's shared among the steps is unknown.", "A random 75 early fragments were searched again, about three times as hard and from another seed. In rev-vdW-DF2 that found a state over 0.1 eV lower (3% of a mean formation energy) in 6 of them, by at most 0.8 eV. The larger ones among them had had about 50 to 65 starts on PET-MAD, where later ones have 112."], "first_starts_that_became_something_else_on_PET-MAD": {"Ti(cyclo[CCHCHCHCH])Cl2* + Cl*": 59, "Ti(cyclo[CCCHCHCH])Cl3* + H*": 4, "TiCl3* + cyclo[CCHCHCHCH]*": 4, "Ti(cyclo[CCHCHCHCH])Cl* + 2 Cl*": 2, "others": 1}, "formation_energy_eV": {"reaction": "Ti(solid) + 5 CH4(g) + 3 HCl(g) → Ti(cyclo[CCHCHCHCH])Cl3* + 9.5 H2(g)", "rev-vdW-DF2": -2.4, "r²SCAN+rVV10": -1.98, "optB88-vdW": -2.44, "RPBE": 0.9, "range": "3.34 eV, 173% of their mean size (0.46 eV without RPBE)", "signs": "differ, but only by RPBE's"}, "in_rev-vdW-DF2": {"bonded": "Ti to 3 Si and 4 Ti; C to 1 Si and 2 Ti; C to 3 Ti; H to 1 Ti; C to 1 Ti (×3); Cl to 1 Ti (×3)", "bonds_to_the_slab_Å": {"Ti1–Ti(s)": [2.69, 2.95, 3.21, 3.27], "Ti1–Si(s)": [2.7, 2.82, 3.05], "C2–Si(s)": [2.04], "C2–Ti(s)": [2.26, 2.32], "C3–Ti(s)": [2.24, 2.28, 2.62], "H4–Ti(s)": [2.12], "C5–Ti(s)": [2.39], "C7–Ti(s)": [2.43], "C9–Ti(s)": [2.38], "Cl11–Ti(s)": [2.44], "Cl12–Ti(s)": [2.42], "Cl13–Ti(s)": [2.64]}, "own_bonds_Å": {"C2–C3": 1.49, "C3–C5": 1.44, "C5–C7": 1.42, "C2–C9": 1.44, "C7–C9": 1.41, "Ti1–Cl11": 2.43, "Ti1–Cl12": 2.48, "Ti1–Cl13": 2.38}, "bader_charge_e": -1.96, "bader_charges_e": {"Ti1": 1.39, "C2": -0.83, "C3": -0.5, "C5": -0.13, "C7": -0.1, "C9": -0.1, "Cl11": -0.66, "Cl12": -0.66, "Cl13": -0.63}, "work_function_eV": {"clean": 4.54, "with_it": 4.48}, "d_band_centre_of_the_bonded_atoms_when_clean_eV": 0.99, "moment_of_the_cell_μB": {"clean": 2.07, "with_it": 1.04}, "largest_move_of_a_slab_atom_Å": 0.3, "wavenumbers_cm-1": "84 95 103 111 116 128 153 176 179 189 193 205 256 259 286 318 325 333 532 569 640 770 778 813 826 864 925 1031 1057 1081 1145 1269 1302 1371 1385 2591 3120 3132 3144", "poses_and_their_eV_above_it_on_the_structures_mesh": [["Ti to 3 Si and 4 Ti; C to 1 Si and 2 Ti; C to 3 Ti; H to 1 Ti; C to 1 Ti (×3); Cl to 1 Ti (×3)", 0.0], ["Ti to 3 Si and 4 Ti; C to 1 Si and 2 Ti; C to 1 Ti (×3); C to 3 Ti; H to 1 Ti; Cl to 1 Ti (×3)", 0.0], ["Ti to 1 Si and 2 Ti; C to 3 Ti; C to 2 Ti (×2); C to 1 Ti (×2); Cl to 1 Ti (×3)", 0.88], ["Ti to 1 Si and 1 Ti; C to 1 Si and 1 Ti; Cl to 3 Ti; Cl to 1 Ti", 1.3]], "structure_Å": "Ti1 0.00 0.00 1.45; C2 0.45 2.66 1.42; C3 1.75 3.39 1.48; H4 2.76 2.89 1.59; C5 1.53 4.65 2.13; H6 2.31 5.33 2.47; C7 0.15 4.76 2.43; H8 -0.33 5.61 2.90; C9 -0.49 3.55 2.05; H10 -1.55 3.34 2.16; Cl11 -2.17 0.56 2.39; Cl12 0.02 -2.30 2.39; Cl13 2.16 0.37 2.37; Ti(s) -0.12 -0.24 -1.22; Ti(s) 2.02 1.63 0.06; Ti(s) 0.32 -2.95 0.08; Ti(s) -2.79 0.73 0.04; Si(s) 2.03 -1.08 -0.18; Si(s) -1.96 -1.67 -0.19; Si(s) -0.54 2.03 -0.25; Ti(s) 0.41 4.45 0.04; Ti(s) 3.43 4.33 -0.30"}, "doubts": ["Some of these results are doubtful; see the notes after them."], "notes_on_the_results": {"doubts": ["It has no spin in r²SCAN+rVV10, which would make the slab a stronger magnet. Its energy includes rev-vdW-DF2's change with spin less the clean slab's, of -0.04 eV.", "It had the program's warning on its electronic state: changed order, unconfirmed state.", "It is 0.88 eV higher in rev-vdW-DF2 in the lowest pose found with no bond past the usual limit."]}, "run_times": ["a search for a fragment's poses with the learned potential PET-MAD (103 atoms): 1,109 s on 16 vCPUs (Intel Xeon).", "relaxations with a learned potential, and not DFT (103 atoms): 38 s on one shared H100.", "rev-vdW-DF2 relaxation of a slab, 5 runs (90 to 103 atoms): 360 to 1,159 s each on 16 vCPUs (AMD EPYC, Intel Xeon).", "rev-vdW-DF2 single point on a slab, with a search for lower electronic states, 4 runs (90 to 103 atoms): 38 to 9,352 s each on 16 vCPUs (AMD EPYC, Intel Xeon).", "r²SCAN+rVV10 single point on a slab, with a search for lower electronic states, 2 runs (90 to 103 atoms): 183 to 334 s each on 16 vCPUs (AMD EPYC, Intel Xeon).", "optB88-vdW single point on a slab, with a search for lower electronic states (90 atoms): 889 s on 16 vCPUs (AMD EPYC).", "RPBE single point on a slab, with a search for lower electronic states (90 atoms): 1,175 s on 16 vCPUs (AMD EPYC).", "rev-vdW-DF2 single point on a slab, with a search for lower electronic states (103 atoms): 791 s on 32 vCPUs (AMD EPYC).", "rev-vdW-DF2 force constants of an adsorbate by finite differences in the DFT code, 3 runs (103 atoms): 1,006 to 2,622 s each on 16 vCPUs (AMD EPYC, Intel Xeon).", "optB88-vdW single point on a slab, with a search for lower electronic states (103 atoms): 406 s on 32 vCPUs (AMD EPYC).", "RPBE single point on a slab, with a search for lower electronic states (103 atoms): 1,002 s on 32 vCPUs (AMD EPYC)."]}